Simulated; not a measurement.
{"formula": "Sc3IrO6", "space_group": "R-3", "property": "large polarons", "method": {"name": "r²SCAN, by Fröhlich's model and Feynman's solution of it, from the band masses, the Born charges and the vibrations at Γ", "program": "dft", "known_error": "In our tests on six simple semiconductors and halides, the electrons' coupling lay within 20% of the value that follows from measurements in five (listed by Devreese, arXiv:cond-mat/0004497) and was half of it in CuCl (whose measured phonon we took from memory), and holes, edges of d or f bands and compounds of Pb, Bi or Po weren't tested."}, "notes": ["Spin–orbit coupling is left out. Where an edge is made of the levels of Ir, other than s levels, it can change that carrier's mass severalfold, and the other values change with the mass.", "Masses are in electron masses, at the polar phonons' energy from each band edge, and α is the Fröhlich coupling. The model leaves out short-range forces, which can trap a carrier whatever its α.", "Here k is in the reciprocal vectors of the cell that is given.", "The remaining notes are on the crystal's structure and ground state.", "In our tests on compounds of Rh, Ir, Pd, Pt or Au with oxygen or a halogen, the gap in r²SCAN was typically 30 to 50% narrower than HSE06's, which may itself be too wide.", "With spin–orbit coupling a gap in r²SCAN is usually too narrow, so it needn't be nearer the real one than the gap without."], "structure": {"cell": {"a": 8.851, "c": 10.367}, "sites": [["Sc", "18f", 0.0425, 0.2665, 0.2057], ["Ir", "3a", 0, 0, 0], ["Ir", "3b", 0, 0, 0.5], ["O", "18f", 0.0212, 0.2148, 0.4011], ["O", "18f", 0.0275, 0.1861, 0.8694]], "relaxed_in": "r²SCAN", "starting_structure": "a calculated one from the Alexandria database"}, "values": {"electron_frohlich_coupling": 3.42, "electron_polaron_binding_meV": 258, "electron_polaron_mass_m_e": null, "hole_frohlich_coupling": 3.21, "hole_polaron_binding_meV": 242, "hole_polaron_mass_m_e": 8.9, "mean_longitudinal_polar_phonon_meV": 72}, "ground_state": {"method": "r²SCAN", "program": "dft", "energy_above_hull_meV_per_atom": 74, "magnetic_order": "none"}, "notes_on_the_results": {"notes": ["ε∞ is 5.07 and ε₀ is 14.0, and 1/ε∞ − 1/ε₀, as a mean over directions, is 0.126. The longitudinal polar modes that screen most lie between 39 and 86 meV.", "Electrons, at the zone-boundary point k = (0.5, 0.5, 0): the conductivity mass is 4.1, and α uses ⟨√m⟩² = 3.8. Summed over the polar modes, α is 3.42, and with a mean phonon of 72 meV the length √(ħ/2mω) is 3.7 Å. The polaron is bound by 258 meV, and its mass is 11. With the band's anisotropy, the coupling adds to the polaron's mass, to first order, as α = 4.40 would in a round band. By direction and band, the masses run from about 1.5 to 12 or more, so one mass stands for them only roughly. So heavy a carrier, with so short a length, may really be a small polaron, which this model doesn't describe. Many carriers would lie further from the edge than the band was followed, so the conductivity mass and the polaron's mass are rough. The band is no ellipsoid, and by a rough estimate its warping could change the polaron's mass by over a fifth. So the polaron's mass counts as no value. Another valley at a point near k = (0.07, 0, 0.18), 0.08 eV further from the gap, is left out.", "Holes, at the zone-boundary point k = (0.5, 0.5, 0): the conductivity mass is 3.9, and α uses ⟨√m⟩² = 3.3. Summed over the polar modes, α is 3.21, and with a mean phonon of 72 meV the length √(ħ/2mω) is 4.0 Å. The polaron is bound by 242 meV, and its mass is 8.9. With the band's anisotropy, the coupling adds to the polaron's mass, to first order, as α = 3.80 would in a round band. By direction and band, the masses run from about 1.7 to 12 or more, so one mass stands for them only roughly. So heavy a carrier, with so short a length, may really be a small polaron, which this model doesn't describe. Many carriers would lie further from the edge than the band was followed, so the conductivity mass and the polaron's mass are rough. The band is no ellipsoid, and by a rough estimate its warping could change the polaron's mass by a tenth to a fifth. Another valley at Γ, 0.09 eV further from the gap, is left out.", "Each band within 0.12 eV of an edge is calculated out to 0.4 Å⁻¹ from it, and interpolated smoothly between the calculated directions. The conductivity mass is from the carriers' mean squared speed in those bands, by Boltzmann's weights. Their kT is set to two fifths of the phonons' energy, so that a parabolic band's current would be carried at that energy.", "For the coupling and the range of masses, a band is taken as a parabola in each direction, which understates α and the polaron's mass where it flattens further out. Where it doesn't reach the phonons' energy, the parabola is fitted where it comes nearest to that, and is rough. In the coupling, a split-off band counts by its Boltzmann factor at 300 K, or is left out if it's over 0.04 eV away and flat in some direction. A polaron's mass is the conductivity mass times the factor that Feynman's whole solution gives for the ellipsoid that best fits its band."]}, "run_times": {"this_property": ["r²SCAN DFPT Γ-point phonons, permittivity and Born charges with their ground state (20 atoms, 81 k-points, further k-points of its own for the field's response): 77 s on 16 vCPUs (AMD EPYC).", "r²SCAN single point with band energies (20 atoms, 54 k-points, bands at 189 k-points): 12 s on 16 vCPUs (AMD EPYC).", "r²SCAN single point with band energies, 6 runs (20 atoms, 54 k-points): from 10 s (bands at 3 k-points) to 95 s (bands at 190 k-points) on 4 vCPUs, summing to 2.5 min.", "Together these used 34 vCPU-minutes."]}}